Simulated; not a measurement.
{"formula": "Sr8PtAu2N", "space_group": "P2/m", "property": "orbital make-up of the electronic states", "method": {"name": "r²SCAN, with Löwdin's projections of the states", "program": "our DFT code", "known_error": "In our tests on 61 crystals, our DFT code and VASP agreed within 0.05 eV on a centre and 1 point on a share nine times in ten, but another choice of orbitals often changes a share by 10 to 60% of itself, and typically moves a centre by 0.1 eV, or by 0.3 for an early metal's d and 0.7 for a metal's p."}, "notes": ["Our DFT code projects the states on free atoms' orbitals, made orthogonal by Löwdin's method, and our own script averages over energy, so counts and shares are approximate.", "A shell's centre is the mean energy of the middle 80% of its filled states, over all its element's atoms, and its marks are the means around their 10% and 90% points. Its count includes its share of the bonds, so a formally empty shell has one too.", "What a shell has below the lowest energy that is counted, as in the 2s bands of N, O and F, is left out, so its count can be short.", "Energies are from the Fermi level, and states are counted down to −12 eV. A shell may have gaps between its marks, so its centre is a mean and needn't be a level. Weight in a distant band can pull a mark far out, and the centre too.", "Densities of states are of both spins, and are converged to about 5%, except beside narrow peaks and in dips. Those at the Fermi level are averaged over about 0.1 eV, so beside a steep edge they take in its tail.", "The rest of the states lies in shells that aren't named, such as most elements' outer s, or in no orbital, as between the atoms. Most metals' empty p shells aren't projected on, so their neighbours' counts and shares take in part of that weight.", "The empty d shell of Sr is projected on for the shares, and not for the counts.", "The d shell of Sr is wide enough to take in part of the neighbours' states, so its weight at the Fermi level can be too high.", "These states are calculated without spin–orbit coupling, which would split Au 5d and Pt 5d."], "values": {"filled_shells": {"Pt 5d": {"electrons_per_atom": 9.6, "centre_eV": -2.97, "lower_mark_eV": -3.1, "upper_mark_eV": -2.8}, "Au 5d": {"electrons_per_atom": 9.9, "centre_eV": -4.75, "lower_mark_eV": -4.9, "upper_mark_eV": -4.6}, "N 2p": {"electrons_per_atom": 4.9, "centre_eV": -2.09, "lower_mark_eV": -2.3, "upper_mark_eV": -1.1}}, "states_at_the_fermi_level_per_eV_per_atom": 0.49, "mean_states_per_eV_per_atom_in_ranges_from_the_fermi_level": {"−1.5 to 0 eV": 0.48, "−0.3 to 0 eV": 0.42, "0 to 0.3 eV": 0.48, "0 to 1.5 eV": 0.79}, "shares_at_the_fermi_level_percent": {"Sr 4d": 62, "N 2p": 3, "Au 5d": 1, "Pt 5d": 1, "the rest": 33}, "states_at_the_fermi_level_per_eV_per_atom_of_its_element": {"Sr 4d": 0.45, "Pt 5d": 0.038, "Au 5d": 0.021, "N 2p": 0.2}}, "structure": {"cell": {"a": 7.044, "b": 8.598, "c": 7.191, "beta": 90.93}, "sites": [["Sr", "2m", 0.2762, 0, 0.6802], ["Sr", "2n", 0.2364, 0.5, 0.7248], ["Sr", "4o", 0.2052, 0.2725, 0.1676], ["Pt", "1a", 0, 0, 0], ["Au", "2l", 0.5, 0.276, 0.5], ["N", "1b", 0, 0.5, 0]], "relaxed_in": "r²SCAN", "starting_structure": "a calculated one from the Alexandria database"}, "ground_state": {"method": "r²SCAN", "program": "our DFT code", "energy_above_hull_meV_per_atom": 52, "magnetic_order": "none"}, "notes_on_the_results": {"notes": ["Within 1.5 eV of the Fermi level the density of states, per eV and atom and averaged over about 0.1 eV, is highest (1.10) at +1.40 eV. Within 1.5 eV of the Fermi level it is lowest (0.28) at −1.20 eV."]}, "run_times": {"this_property": ["Our DFT code, r²SCAN single point with density of states, 2 runs (12 atoms, 100 k-points, 720-point k-mesh for the density of states): 96 s to 1.9 min each on 16 vCPUs (Intel Xeon).", "Of these, the runs added for the analysis of the shells (methods run: r²SCAN) used 26 vCPU-minutes.", "Of these, the runs added for the analysis of the Fermi level (methods run: r²SCAN) used 30 vCPU-minutes.", "A calculation may also rest on runs that weren't added for it."]}}